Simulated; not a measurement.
{"formula": "Y4Pd3Ga16", "space_group": "P4/mmm", "property": "orbital make-up of the electronic states", "method": {"name": "r²SCAN, with Löwdin's projections of the states", "program": "our DFT code", "known_error": "In our tests on 61 crystals, our DFT code and VASP agreed within 0.05 eV on a centre and 1 point on a share nine times in ten, but another choice of orbitals often changes a share by 10 to 60% of itself, and typically moves a centre by 0.1 eV, or by 0.3 for an early metal's d and 0.7 for a metal's p."}, "notes": ["Our DFT code projects the states on free atoms' orbitals, made orthogonal by Löwdin's method, and our own script averages over energy, so counts and shares are approximate.", "A shell's centre is the mean energy of the middle 80% of its filled states, over all its element's atoms, and its marks are the means around their 10% and 90% points. Its count includes its share of the bonds, so a formally empty shell has one too.", "Energies are from the Fermi level, and states are counted down to −12 eV, or −17 for Y 4d, Ga 4s and Ga 4p. A shell may have gaps between its marks, so its centre is a mean and needn't be a level. Weight in a distant band can pull a mark far out, and the centre too.", "Densities of states are of both spins, and are converged to about 5%, except beside narrow peaks and in dips. Those at the Fermi level are averaged over about 0.1 eV, so beside a steep edge they take in its tail.", "The rest of the states lies in shells that aren't named, such as most elements' outer s, or in no orbital, as between the atoms. Most metals' empty p shells aren't projected on, so their neighbours' counts and shares take in part of that weight.", "The d shell of Y is wide enough to take in part of the neighbours' states, so its weight in the filled states and at the Fermi level can be too high."], "structure": {"cell": {"a": 6.172, "c": 11.001}, "sites": [["Y", "4i", 0, 0.5, 0.1898], ["Pd", "1a", 0, 0, 0], ["Pd", "2e", 0, 0.5, 0.5], ["Ga", "2g", 0, 0, 0.2332], ["Ga", "2h", 0.5, 0.5, 0.2], ["Ga", "4j", 0.2907, 0.2907, 0], ["Ga", "8r", 0.2547, 0.2547, 0.3765]], "relaxed_in": "r²SCAN", "starting_structure": "a calculated one from the Alexandria database"}, "values": {"filled_shells": {"Y 4d": {"electrons_per_atom": 2.3, "centre_eV": -3.02, "lower_mark_eV": -7.3, "upper_mark_eV": -0.7}, "Pd 4d": {"electrons_per_atom": 9.2, "centre_eV": -4.32, "lower_mark_eV": -5.9, "upper_mark_eV": -2.7}, "Ga 4s": {"electrons_per_atom": 1.1, "centre_eV": -6.8, "lower_mark_eV": -10.0, "upper_mark_eV": -2.5}, "Ga 4p": {"electrons_per_atom": 2.0, "centre_eV": -3.72, "lower_mark_eV": -8.3, "upper_mark_eV": -1.0}}, "states_at_the_fermi_level_per_eV_per_atom": 0.22, "mean_states_per_eV_per_atom_in_ranges_from_the_fermi_level": {"−1.5 to 0 eV": 0.3, "−0.3 to 0 eV": 0.23, "0 to 0.3 eV": 0.27, "0 to 1.5 eV": 0.36}, "shares_at_the_fermi_level_percent": {"Ga 4p": 46, "Ga 4s": 21, "Y 4d": 21, "Pd 4d": 8, "the rest": 4}, "states_at_the_fermi_level_per_eV_per_atom_of_its_element": {"Y 4d": 0.26, "Pd 4d": 0.13, "Ga 4s": 0.066, "Ga 4p": 0.14}}, "ground_state": {"method": "r²SCAN", "program": "our DFT code", "energy_above_hull_meV_per_atom": 0, "magnetic_order": "none"}, "notes_on_the_results": {"notes": ["Within 1.5 eV of the Fermi level the density of states, per eV and atom and averaged over about 0.1 eV, is highest (0.46) at −1.40 eV. Within 1.5 eV of the Fermi level it is lowest (0.22) at the Fermi level."]}, "run_times": {"this_property": ["Our DFT code, r²SCAN single point with density of states (23 atoms, 144 k-points, 726-point k-mesh for the density of states): 2.1 min on 16 vCPUs (Intel Xeon)."]}}